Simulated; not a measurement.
{"formula": "Sr2ScWO6", "space_group": "R-3", "property": "a calculation that gave no result", "of": {"calculation": "magnetocrystalline anisotropy", "settings": {"functional": "r2SCAN", "self-consistent": false}}, "method": {"name": "magnetocrystalline anisotropy, for the crystal as relaxed in r²SCAN+U (U = 3 eV on W)", "program": "dft"}, "notes": ["The remaining notes are on the crystal's structure and ground state.", "The gap in r²SCAN+U may be too narrow, but a U on Mo or W can also open a gap in a crystal that is really a metal.", "The magnetic orders were compared without spin–orbit coupling, which is strong on W, and can change which is lowest.", "r²SCAN+U can choose the wrong magnetic order, or give one to a crystal that really has none.", "A U can give moments to a compound with one d electron that really has none, as it does the metal SrVO₃, and VO₂, whose ions really pair.", "With a U, an order of the d orbitals can distort a crystal far more than it really does."], "caution": "The crystal's structure or ground state is in some doubt; see the notes after the results.", "structure": {"cell": {"a": 5.735, "c": 13.625}, "sites": [["Sr", "6c", 0, 0, 0.251], ["Sc", "3a", 0, 0, 0], ["W", "3b", 0, 0, 0.5], ["O", "18f", 0.0079, 0.4502, 0.2467]], "relaxed_in": "r²SCAN+U (U = 3 eV on W)", "starting_structure": "a calculated one, made by putting other elements into a structure from the Materials Project or the Crystallography Open Database and relaxing it with the learned potential PET-OMat"}, "ground_state": {"method": "r²SCAN+U", "program": "dft", "energy_above_hull_meV_per_atom": 0, "magnetic_order": "antiferromagnetic"}, "notes_on_the_results": {"notes": ["The anisotropy is not settled, since r²SCAN loses the gap that the crystal has in its ground state; and since the spins' response to spin–orbit coupling could not be solved in second variation. The finest k-mesh has 168 points, with a smearing of 0.1 eV.", "The remaining notes are on the crystal's structure and ground state.", "The crystal's relaxation began in space group I4/m with 10 atoms in the primitive cell, and didn't keep that symmetry.", "The lowest calculated mixture of competing phases rests on the fitted energy of W, with which that metal's compounds are usually off by 0.1 eV for each of its atoms, and seldom by over 0.3. Alloys and other metal-rich compounds of W are left out in r²SCAN+U, and one of them might lower the mixture."]}, "run_times": {"this_calculation": ["r²SCAN single point with force-theorem magnetic anisotropy, stopped by an error (20 atoms, 75 k-points, spin-polarised): 66 s on 16 vCPUs (AMD EPYC).", "r²SCAN single point, 3 runs (20 atoms, spin-polarised): from 33 s (75 k-points) to 95 s (168 k-points) on 16 vCPUs (AMD EPYC), summing to 3.1 min.", "pymatgen, Ewald sums of magnetic dipoles: 2 s on 4 vCPUs (AMD EPYC).", "Together these used 68 vCPU-minutes."]}}